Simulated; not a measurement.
{"formula": "BiInS2", "space_group": "P3m1", "property": "spin–orbit splittings at the band edges", "method": {"name": "r²SCAN with spin–orbit coupling", "program": "dft", "known_error": "In our tests on 11 semiconductors with no atom heavier than tellurium, r²SCAN's split-off energies were typically 5% under the measured ones (in Carrier and Wei, arXiv:cond-mat/0403409), while its gaps are usually too narrow, and its spin splittings have had only one test against measurement (Sakano et al., arXiv:1205.3005)."}, "notes": ["The bands, and so the gap, were made self-consistent with spin–orbit coupling, with no atom moved.", "Coordinates of k are in the reciprocal axes of the conventional cell.", "The remaining notes are on the crystal's structure and ground state.", "Without spin–orbit coupling, the gap in r²SCAN+rVV10 of a compound of Pb, Bi or Po can be far wider than the real one, as it is in PbTe and Bi₂Te₃.", "With spin–orbit coupling a gap in r²SCAN+rVV10 is usually too narrow, so it needn't be nearer the real one than the gap without."], "values": {"r²SCAN_gap_without_the_coupling_eV": 1.34, "r²SCAN_gap_with_the_coupling_eV": 0.85, "valence_top_at": "near k = (0.04, 0.04, 0)", "conduction_bottom_at": "near k = (0.03, 0.03, 0)", "valence_spin_splitting_meV": 72, "conduction_spin_splitting_meV": 290, "conduction_spin_splitting_coefficient_α_eV_Å": 1.7}, "structure": {"cell": {"a": 3.97, "c": 8.609}, "sites": [["Bi", "1a", 0, 0, 0], ["In", "1b", "1/3", "2/3", 0.4176], ["S", "1b", "1/3", "2/3", 0.8291], ["S", "1c", "2/3", "1/3", 0.2169]], "relaxed_in": "r²SCAN+rVV10", "starting_structure": "a calculated one from the Alexandria database"}, "ground_state": {"method": "r²SCAN+rVV10", "program": "dft", "energy_above_hull_meV_per_atom": 215, "magnetic_order": "none"}, "notes_on_the_results": {"notes": ["Without the coupling, neither edge is a threefold level that lies clear of the other bands, so no split-off energy is given.", "Spins at the valence edge: the band's two branches lie 72 meV apart. The edge lies 0.132 Å⁻¹ from Γ, where time reversal makes them meet, and 104 meV higher than the band there. That is more than the splitting, so the edge has been moved by something else, and no linear coefficient describes it. Close to Γ the band's branches part by 2αk, with α of 0.36 eV Å across [0 0 1] and next to nothing along it, which doesn't count as the edge's.", "Spins at the conduction edge: the band's two branches lie 288 meV apart. The edge lies 0.088 Å⁻¹ from Γ, where time reversal makes them meet, and 82 meV lower than the band there. Near Γ they part by 2αk, with a linear coefficient α of 1.74 eV Å across [0 0 1] and next to nothing along it. The spins circle round the point at right angles to k, in Rashba's pattern. Their component along any one axis makes up at most 50% of their squared length, with each direction of k weighted by its splitting squared. Rashba's pattern makes up 100% of the spins' squared length, with the same weights.", "The remaining notes are on the crystal's structure and ground state.", "Another structure of this formula, one from Alexandria in space group P2_1/m, lies 186 meV per atom below the crystal."]}, "run_times": {"this_property": ["r²SCAN single point, 2 runs (4 atoms): 4 s (72 k-points) and 7 s (450 k-points) on 4 vCPUs (Intel Xeon).", "r²SCAN single point with band energies, 3 runs (4 atoms, 72 k-points): from 7 s (bands at 24 k-points) to 17 s (bands at 79 k-points) on 4 vCPUs (Intel Xeon), summing to 32 s.", "r²SCAN+SOC single point with band energies (4 atoms, 72 k-points, with a search for the band edges over many further k-points): 6 s on 16 vCPUs (AMD EPYC).", "Together these used 4.5 vCPU-minutes."]}}